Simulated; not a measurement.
{"formula": "MnGaBrCl4", "space_group": "C2/m", "property": "relaxed structure and formation energy", "method": {"name": "r²SCAN+U+rVV10 (U = 1.7 eV on Mn)", "program": "dft", "known_error": "On oxides and halides with a U in our tests, it missed measured formation enthalpies by 0.03 eV per atom and volumes by 2% on average. Its competing phases and elements may have used any of our builds. Put on one zero, their energies agreed within 0.13 meV per atom in nine of ten, but about one magnetic run in fifty ended in another state."}, "notes": ["A learned potential took the relaxation's first steps, and DFT finished it. No distortion of lower symmetry was looked for, except any that an order of spins or orbitals brings, so the crystal may be unstable against one.", "The hull is built from a list of measured and predicted phases of these elements, in the same method. Most of those were relaxed by a learned potential and then loosely by DFT, which in a few left the potential's cell as it was.", "The energies of the metals with a U, and of O₂, F₂ and Cl₂, each have a shift that is fitted to measured formation enthalpies.", "A label such as Cl1 counts that element's sites, in the structure's order.", "Our list of phases has no other structure of this formula, so none was compared.", "In our tests on five chlorides and bromides, the gap in r²SCAN with a U was up to 1.5 eV too narrow.", "r²SCAN+U+rVV10 can choose the wrong magnetic order, or give one to a crystal that really has none."], "caution": "Some of these results are doubtful; see the notes after them.", "values": {"formation_energy_eV_per_atom": -1.32, "energy_above_hull_meV_per_atom": 54, "band_gap_eV": 3.63, "gap_is_direct": false, "least_direct_gap_eV": 3.66, "density_g_per_cm3": 2.9, "volume_Å3_per_atom": 28.29, "magnetic_order": "antiferromagnetic", "kind_of_order_is_decided_in_this_method": true, "net_moment_μB_per_formula_unit": 0.0, "dimensions_of_bonding": 2, "is_polar": false, "nearest_neighbours_Å": {"Ga–Cl": 2.12, "Mn–Cl": 2.47, "Mn–Br": 2.51}, "neighbours": {"Mn": "3 Cl (2 at 2.47 and 1 at 2.74 Å) and 2 Br at 2.51 and 2.57 Å [distorted MnCl₃Br₂ trigonal bipyramid]", "Ga": "4 Cl (1 at 2.12, 1 at 2.18 and 2 at 2.22 Å) [GaCl₄ tetrahedron, angles 102 to 119°]", "Br": "2 Mn at 2.51 and 2.57 Å (86° apart)", "Cl1": "1 Ga at 2.12 Å", "Cl2": "1 Ga at 2.18 Å and 1 Mn at 2.74 Å (Ga–Cl–Mn 149°)", "Cl3": "1 Ga at 2.22 Å and 1 Mn at 2.47 Å (Ga–Cl–Mn 110°)"}, "shortest_distances_of_other_pairs_Å": {"Mn–Mn": 3.47, "Mn–Ga": 3.86}, "lowest_mixture_of_other_formulas": [{"formula": "MnGa2Cl8", "space_group": "C2/c", "share_of_atoms": 0.524, "formation_energy_eV_per_atom": -1.399, "structure_is_from": "Alexandria"}, {"formula": "MnCl2", "space_group": "R-3m", "share_of_atoms": 0.286, "formation_energy_eV_per_atom": -1.635, "structure_is_from": "the Materials Project"}, {"formula": "GaBr3", "space_group": "P2_1/c", "share_of_atoms": 0.191, "formation_energy_eV_per_atom": -0.912, "structure_is_from": "the Materials Project"}], "energy_above_that_mixture_meV_per_atom": 54}, "structure": {"cell": {"a": 12.105, "b": 7.089, "c": 10.352, "beta": 116.9}, "sites": [["Mn", "4i", 0.0418, 0, 0.1837], ["Ga", "4i", 0.3879, 0, 0.6503], ["Br", "4i", 0.1674, 0, 0.0458], ["Cl", "4i", 0.301, 0, 0.7885], ["Cl", "4i", 0.2733, 0, 0.4158], ["Cl", "8j", -0.0154, 0.2557, 0.3045]], "relaxed_in": "r²SCAN+U+rVV10 (U = 1.7 eV on Mn)", "before_relaxation": {"source": "a calculated one from the Alexandria database", "space_group": "C2/m", "cell": {"a": 13.487, "b": 7.384, "c": 10.982, "beta": 120.91}, "sites": [["Mn", "4i", 0.0559, 0, 0.1862], ["Ga", "4i", 0.3654, 0, 0.6421], ["Br", "4i", 0.1495, 0, 0.04], ["Cl", "4i", 0.2615, 0, 0.7372], ["Cl", "4i", 0.2789, 0, 0.408], ["Cl", "8j", 0.0106, 0.2634, 0.2876]]}}, "notes_on_the_results": {"notes": ["The crystal's relaxation moved far from the starting structure.", "Through its 2 Br and 3 Cl, Mn shares an edge with 1 Mn, and corners with 3 Ga. Through its 4 Cl, Ga shares corners with 3 Mn.", "The strongest bonds, judged by their lengths, form layers, and the shortest contact between those is Cl–Cl at 3.63 Å.", "The formation energy is relative to Mn's fitted energy, α-Ga, solid Br₂ and Cl₂'s fitted energy.", "Occupations of the d shells' natural orbitals, out of 1 for each spin, with U = 1.7 eV on Mn: Mn, majority 1.00 × 3, 0.99 × 2 and minority 0.11, 0.07, 0.04, 0.03 × 2.", "The band gap is indirect, from the zone-boundary point k = (0.5, 0.5, 0) to Γ. The least direct gap lies at Γ. Here k is in the reciprocal axes of the conventional cell."]}, "run_times": {"relaxation_and_ground_state": ["The learned potential PET-OMat, first guess at the structure, which DFT may not use (14 atoms): 11 s on 4 vCPUs (AMD EPYC).", "r²SCAN+U+rVV10 single point, 21 runs (spin-polarised): from 10 s (28 atoms, 15 k-points, light settings) to 49 s (28 atoms, 36 k-points, light settings) on 16 vCPUs (Intel Xeon), summing to 6.6 min.", "r²SCAN+U+rVV10 single point, 3 runs (14 atoms, 30 k-points, spin-polarised, light settings): 13 to 17 s each on 4 vCPUs (Intel Xeon), summing to 43 s.", "r²SCAN+U+rVV10 relaxation, 5 runs (14 atoms, spin-polarised): from 10 s (30 k-points, 2 steps) to 50 s (30 k-points, 8 steps) on 16 vCPUs (Intel Xeon), summing to 2.7 min.", "r²SCAN+U+rVV10 single point with band energies, 2 runs (14 atoms, 96 k-points, spin-polarised): 45 s (bands at 27 k-points) and 87 s (bands at 73 k-points) on 16 vCPUs (Intel Xeon).", "Together these used 3.1 vCPU-hours."]}}